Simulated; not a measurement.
{"formula": "Bi2MgO4", "space_group": "C2/m", "property": "point defect", "of": {"defect": "Al on Mg's site"}, "method": {"name": "HSE06 supercell at one k-point, with the atoms held where r²SCAN left them after a search in PBEsol, and corrected for its size", "program": "VASP 6.6.1, with our DFT code for the band gap and the permittivities, and pydefect 0.10.1 for the correction"}, "notes": ["Charges from +1 to −1 were calculated, in a supercell of 56 atoms whose images lie 9.5 Å apart. There, at one mean-value k-point, away from Γ, VASP relaxed eleven defect structures with PBEsol, and then, with r²SCAN, the best at each charge that the defect held. A relaxation stops, often at its first step in the second functional, once it is predicted to gain under 4 meV more in the first or 8 meV in the second, and that gain is counted. One that runs out of steps may have up to 50 meV left. The size correction (after Kumagai and Oba) uses a static permittivity of 8 to 42 by axis.", "Only the nearest neighbours are listed, so longer bonds may be left out.", "A shallow level's depth isn't the hybrid's own, since the model takes its mass and permittivity from the study in r²SCAN. In such a compound of Bi, HSE06's gap may be too wide as well as too narrow, and the levels' depths err with it."], "caution": "The crystal's structure or ground state is in some doubt; see the notes after the results.", "structure": {"cell": {"a": 10.306, "b": 3.365, "c": 6.701, "beta": 115.17}, "sites": [["Bi", "4i", 0.2051, 0, 0.2265], ["Mg", "2c", 0, 0, 0.5], ["O", "4i", 0.1679, 0, 0.8056], ["O", "4i", 0.3779, 0, 0.5502]], "relaxed_in": "r²SCAN", "starting_structure": "a calculated one from the Materials Project"}, "values": {"host_band_gap_eV": 3.23, "stable_charges": [1, 0], "transition_levels": [{"charges": "+1/0", "above_valence_band_eV": 3.22, "below_conduction_band_eV": 0.01, "kind": "shallow donor"}]}, "ground_state": {"method": "r²SCAN", "program": "our DFT code", "energy_above_hull_meV_per_atom": 49, "magnetic_order": "none"}, "notes_on_the_results": {"notes": ["VASP then ran HSE06 on two of the defect's structures and on the perfect cell, with the atoms held. Those are the states that were stable in r²SCAN or might become so, and the hybrid hasn't tested any other charge. The valence-band top is the perfect cell's highest level, moved by r²SCAN's step from its k-point to the true top, and the gap of 3.2 eV is HSE06's by our DFT code. These values leave out spin–orbit coupling, which narrows the ground state's gap by 0.08 eV.", "As the Fermi level rises through the gap, the defect's charge goes from +1 to 0. (+1/0) is shallow: no deeper state of its electron was found, and a hydrogen-like model with a calculated band mass of 0.46 free-electron masses binds it by roughly 0.013 eV. No negative state was found to be stable in the gap (though the crossing (+1/−1) lies only 0.05 eV inside the conduction band).", "Counting from the valence-band top, the study from r²SCAN's energies, in the same gap, has (+1/−1) at 3.21 eV.", "At a charge of +1, it has 6 O at 1.90 to 2.03 Å, where Mg had 6 O at 2.04 to 2.21 Å.", "At a charge of −1 the extra electrons spread widely from each of the search's usual starting structures that settled in PBEsol, whose conduction band lies too low. So four distorted starting structures were relaxed again at a k-point where that band lies 0.29 eV higher. The lowest structure that kept those electrons localised was relaxed in r²SCAN at the usual k-point, and kept them there too.", "The remaining notes are on the crystal's structure and ground state.", "The crystal's relaxation began in space group C2/m with 14 atoms in the primitive cell, and ended within 0.03 Å of a smaller cell in that group.", "Another structure of this formula, one built by analogy with a form of MgSb₂O₄, in space group P4_2/mbc, lies 39 meV per atom below the crystal.", "Without spin–orbit coupling, a wide gap in r²SCAN of an oxide of Bi is typically within about 10% of the measured edge of absorption."], "on_the_method": {"known_error": "Twenty donors' levels were 0.13 eV from measured ones on average, but the eight deeper than 0.1 eV were 0.3 off and the worst 1.2."}}, "run_times": {"this_property": ["Our DFT code, r²SCAN single point, 2 runs (7 atoms): 7 s (108 k-points) and 19 s (450 k-points) on 4 vCPUs.", "Our DFT code, HSE06 single point with band energies (7 atoms, 108 k-points, bands at 3 k-points): 45 s on 16 vCPUs (Intel Xeon).", "Our DFT code, r²SCAN single point with band energies (7 atoms, 225 k-points, bands at 4 k-points): 9 s on 4 vCPUs (Intel Xeon Platinum 8488C).", "Our DFT code, r²SCAN DFPT Γ-point phonons, permittivity and Born charges with their ground state (7 atoms, 108 k-points, further k-points of its own for the field's response): 13 s on 16 vCPUs (AMD EPYC).", "pydefect, finite-size charge corrections, 13 runs: 2 to 3 s each on 4 vCPUs, summing to 31 s.", "Its runs, timed or not, include those on the perfect crystal, and the semilocal search for the defect's structures."]}}